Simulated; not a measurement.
{"material": "amorphous Nb₀.₉Si₀.₁O₂.₄₅ on monolayer MoSe₂", "family": "amorphous insulators on monolayer channels", "design": {"channel": "MoSe2", "host": "Nb", "guest": "Si", "share": 0.1, "nitrogen": 0}, "what": "one periodic stack of amorphous Nb₀.₉Si₀.₁O₂.₄₅ and monolayer MoSe₂, with two interfaces", "formula": "Mo12Nb30H8O85Se24Si3", "method": "A stack is periodic, with one perfect trigonal prismatic sheet of 12 formula units between the two faces of a film of the insulator. The film was melted and quenched alone by the learned potential PET-MAD, with every mass set to 25 u, and four hydrogens on each face, which extra anions balance (two H₂O in an oxide). Restraints kept it within 21 Å, the anions apart, and each hydrogen on an anion near its face. That potential, with D3's dispersion, laid the sheet on the film and set the stack's height. Then r²SCAN+rVV10 relaxed its atoms for up to about eight steps at Γ, and r²SCAN at one other k-point lined up the sheet and the film's middle by the potentials at their atoms. The insulator's edges are medians over 6 cells of the glass alone, which PET-MAD quenched and r²SCAN relaxed. They are from PBE0 with 1/ε∞ of exact exchange, in one snapshot of PET-MAD's zero-point and 300 K vibrations. The sheet is cut from the 2H crystal, as r²SCAN+rVV10 relaxes that. Its edges are the free sheet's in HSE06, each moved as spin–orbit coupling moves r²SCAN's. The code is our DFT code, but for the crystal, the spin–orbit shifts and the glass's ε∞, which are VASP's.", "check_against_measurements": {"summary": "This method failed its check, against 20 barriers for holes by photoemission on MoS₂ and WS₂ of one or more layers. A change of insulator was 1.31 eV off (root mean square), where 0.5 was allowed and predicting no change gives 1.28. The values were 1.0 eV off, and the worst, one each of TiO₂ and ZnO, 2.5 eV. Three changes of channel on silica were 0.95 eV off, against 0.57. Six conduction edges by internal photoemission were from 0.4 eV too low to 1.4 eV too high. These figures are from before hydrogen was tethered to the anions in the melt. The channel's gap, which the barrier for electrons subtracts, is unchecked, as are the density, the permittivity and the bonds.", "properties": {}}, "caveats": ["The barriers rest on the dipoles of the film's faces, which the potential and the assumed amount of hydrogen set, and the standard errors leave that out. The potential feels no long-range field, and nothing keeps a film unpolarised. So a stack's barriers are for the film's middle, between faces whose own can differ by 2 eV. An insulator that is grown on a sheet may meet it quite differently, and its screening of the sheet's gap isn't included.", "A stack has a gap if r²SCAN gives it over 0.3 eV at its one k-point. The others are averaged in, and the mean is unsound if they are the majority.", "By our own rule, a cell is partly crystallised if its cations' strongest Bragg peak is over half a perfect crystal's. Glassy ones have 0.15 to 0.4 of it, and some lie between.", "The hybrid's gaps of these glasses can miss those of real films by about 2 eV either way. Silica's is 9.9 eV against a measured 8.9 (Afanas'ev and Stesmans, 2000).", "The quick quench leaves defects in some films, such as molecules of water, or silicon with under four anions."], "this_stack": {"electron_barrier_ev": -0.379, "hole_barrier_ev": 3.799, "r2scan_gap_at_one_k_point_ev": 0.766}, "mean_of_all_stacks": {"electron_barrier_ev": -0.085, "hole_barrier_ev": 3.506, "percent_with_a_gap": 100.0}, "partly_crystallised": false, "strongest_bragg_peak_of_the_cations": 0.221, "closest_pair_across_without_hydrogen": {"atoms": "Se–O", "angstrom": 3.06}, "hydrogens_on_no_anion": 0, "oxygens_with_two_or_more_hydrogens": 0, "silicons_with_under_four_anions": 0, "quench_ps": 14.1, "structure_from_learned_potential": {"lattice_angstrom": [[11.46, 0.0, 0.0], [-5.73, 9.924, 0.0], [0.0, 0.0, 25.436]], "sites_fractional": [["Mo", 0.1766, 0.662, 0.0579], ["Se", 0.8428, 0.3285, 0.9928], ["Se", 0.8417, 0.3292, 0.1233], ["Mo", 0.3439, 0.9951, 0.0571], ["Se", 0.01, 0.6619, 0.9927], ["Se", 0.0098, 0.662, 0.1227], ["Mo", 0.1755, 0.1622, 0.0581], ["Se", 0.8423, 0.8293, 0.9934], ["Se", 0.8437, 0.8288, 0.1231], ["Mo", 0.3423, 0.495, 0.0584], ["Se", 0.0078, 0.1629, 0.9941], ["Se", 0.0096, 0.1625, 0.1238], ["Mo", 0.509, 0.8285, 0.0582], ["Se", 0.1758, 0.4945, 0.9932], ["Se", 0.176, 0.496, 0.1233], ["Mo", 0.5079, 0.328, 0.0585], ["Se", 0.1761, 0.9958, 0.9928], ["Se", 0.1787, 0.9953, 0.1214], ["Mo", 0.6752, 0.6619, 0.0584], ["Se", 0.3411, 0.3279, 0.9932], ["Se", 0.3416, 0.3284, 0.1238], ["Mo", 0.8422, 0.996, 0.0589], ["Se", 0.5087, 0.6614, 0.9932], ["Se", 0.5085, 0.6617, 0.1232], ["Mo", 0.6757, 0.1622, 0.0582], ["Se", 0.3431, 0.8277, 0.9924], ["Se", 0.3422, 0.8291, 0.1227], ["Mo", 0.8429, 0.4952, 0.0576], ["Se", 0.5101, 0.1635, 0.9926], ["Se", 0.5084, 0.1612, 0.123], ["Mo", 0.01, 0.8284, 0.0577], ["Se", 0.6736, 0.4942, 0.9936], ["Se", 0.6769, 0.4951, 0.1225], ["Mo", 0.0087, 0.3291, 0.0587], ["Se", 0.6764, 0.9957, 0.9933], ["Se", 0.6751, 0.9958, 0.1235], ["Nb", 0.4133, 0.2258, 0.5486], ["Nb", 0.0623, 0.0109, 0.3863], ["Nb", 0.8724, 0.4113, 0.412], ["O", 0.6472, 0.606, 0.587], ["O", 0.7369, 0.9381, 0.7119], ["O", 0.5869, 0.2956, 0.2657], ["O", 0.3782, 0.5431, 0.6086], ["O", 0.7902, 0.6611, 0.7927], ["O", 0.1496, 0.3786, 0.6336], ["O", 0.1436, 0.3115, 0.5113], ["O", 0.8202, 0.3071, 0.6742], ["O", 0.2817, 0.3579, 0.7224], ["O", 0.2236, 0.5719, 0.536], ["O", 0.9693, 0.101, 0.7934], ["O", 0.7744, 0.3497, 0.4839], ["Nb", 0.7611, 0.7892, 0.3861], ["Nb", 0.5839, 0.2005, 0.3236], ["O", 0.88, 0.1163, 0.5015], ["O", 0.0094, 0.815, 0.6107], ["O", 0.859, 0.2134, 0.4071], ["O", 0.3495, 0.9059, 0.3719], ["O", 0.8937, 0.2668, 0.8471], ["O", 0.7894, 0.7092, 0.6902], ["O", 0.5815, 0.0467, 0.4306], ["O", 0.0912, 0.1032, 0.8965], ["Si", 0.5673, 0.3819, 0.7237], ["Nb", 0.2295, 0.7508, 0.5182], ["Nb", 0.7012, 0.6608, 0.2621], ["O", 0.545, 0.7985, 0.6329], ["O", 0.1662, 0.8143, 0.2763], ["O", 0.8828, 0.7141, 0.2471], ["O", 0.5047, 0.2213, 0.7141], ["O", 0.7222, 0.681, 0.4448], ["Nb", 0.3206, 0.8297, 0.3061], ["Nb", 0.0489, 0.0056, 0.8408], ["O", 0.0456, 0.0469, 0.6691], ["O", 0.6272, 0.8393, 0.3821], ["O", 0.2963, 0.4902, 0.4314], ["Nb", 0.5951, 0.7393, 0.5743], ["O", 0.2117, 0.0132, 0.4278], ["Nb", 0.3189, 0.3353, 0.8014], ["Nb", 0.3833, 0.0343, 0.4322], ["O", 0.7281, 0.4459, 0.7297], ["O", 0.8708, 0.1171, 0.6131], ["O", 0.448, 0.179, 0.4826], ["O", 0.0213, 0.4864, 0.3606], ["O", 0.3277, 0.6755, 0.6852], ["O", 0.5204, 0.4423, 0.6747], ["O", 0.0563, 0.0623, 0.5671], ["O", 0.7321, 0.3415, 0.3613], ["O", 0.2304, 0.1542, 0.8033], ["O", 0.9761, 0.4388, 0.7605], ["Nb", 0.4348, 0.0472, 0.686], ["O", 0.2856, 0.6587, 0.3345], ["O", 0.4406, 0.8167, 0.2542], ["O", 0.1584, 0.0298, 0.3261], ["O", 0.5229, 0.704, 0.7581], ["O", 0.8931, 0.5725, 0.4298], ["O", 0.4316, 0.0327, 0.2792], ["Nb", 0.9026, 0.4886, 0.7063], ["Nb", 0.8711, 0.9979, 0.558], ["Nb", 0.0148, 0.239, 0.4586], ["O", 0.6212, 0.6528, 0.8663], ["O", 0.0532, 0.5226, 0.6549], ["Nb", 0.9228, 0.0334, 0.7202], ["O", 0.4736, 0.9346, 0.7313], ["Nb", 0.818, 0.6788, 0.62], ["O", 0.9656, 0.2186, 0.7136], ["Nb", 0.7068, 0.0361, 0.3922], ["O", 0.1359, 0.8992, 0.8456], ["Nb", 0.7782, 0.4031, 0.5521], ["O", 0.2124, 0.6846, 0.4411], ["O", 0.2505, 0.9824, 0.6718], ["O", 0.2796, 0.0433, 0.5636], ["O", 0.5119, 0.0604, 0.6267], ["Nb", 0.3178, 0.484, 0.505], ["O", 0.8677, 0.9884, 0.4061], ["O", 0.3645, 0.9091, 0.4902], ["O", 0.8191, 0.6106, 0.8913], ["O", 0.2495, 0.7562, 0.5932], ["O", 0.8269, 0.5213, 0.6293], ["O", 0.6792, 0.8913, 0.5322], ["Nb", 0.3384, 0.3884, 0.6541], ["O", 0.6816, 0.6445, 0.3356], ["Nb", 0.8971, 0.7222, 0.4784], ["O", 0.5935, 0.3041, 0.5729], ["O", 0.3939, 0.3984, 0.8684], ["O", 0.5877, 0.5, 0.2363], ["O", 0.6644, 0.0834, 0.3268], ["O", 0.9065, 0.3573, 0.5738], ["O", 0.0605, 0.9898, 0.2223], ["Nb", 0.9961, 0.2943, 0.7939], ["Nb", 0.1893, 0.5579, 0.3954], ["Nb", 0.9529, 0.2937, 0.6374], ["O", 0.459, 0.1722, 0.3746], ["O", 0.6534, 0.7872, 0.2405], ["Nb", 0.1403, 0.9971, 0.617], ["O", 0.1767, 0.3796, 0.8149], ["O", 0.8748, 0.8582, 0.8623], ["O", 0.3086, 0.2342, 0.6185], ["O", 0.9788, 0.6767, 0.7265], ["Si", 0.8834, 0.7374, 0.7429], ["O", 0.8273, 0.584, 0.534], ["O", 0.3931, 0.3697, 0.5241], ["O", 0.0777, 0.7579, 0.5068], ["Nb", 0.2327, 0.5958, 0.6273], ["Nb", 0.0354, 0.8837, 0.2739], ["Nb", 0.5348, 0.8151, 0.7095], ["O", 0.7929, 0.8468, 0.6062], ["O", 0.5005, 0.4, 0.7761], ["O", 0.8976, 0.859, 0.5132], ["O", 0.4806, 0.6461, 0.5144], ["O", 0.9602, 0.8973, 0.7554], ["O", 0.0377, 0.4171, 0.4498], ["O", 0.9087, 0.8895, 0.3258], ["Si", 0.7782, 0.6986, 0.8531], ["O", 0.1106, 0.1884, 0.4107], ["O", 0.9626, 0.8252, 0.4118], ["H", 0.3863, 0.0636, 0.2558], ["H", 0.568, 0.7872, 0.2462], ["H", 0.5839, 0.3793, 0.2511], ["H", 0.4853, 0.8967, 0.2328], ["H", 0.5806, 0.6814, 0.8395], ["H", 0.4805, 0.4806, 0.8739], ["H", 0.8689, 0.5738, 0.8747], ["H", 0.221, 0.9236, 0.8297]]}, "structure_after_r2scan": {"lattice_angstrom": [[11.46, 0.0, 0.0], [-5.73, 9.924, 0.0], [0.0, 0.0, 25.436]], "sites_fractional": [["Mo", 0.0955, 0.5574, 0.0606], ["Se", 0.763, 0.2247, 0.9953], ["Se", 0.7624, 0.2253, 0.1263], ["Mo", 0.2623, 0.891, 0.0603], ["Se", 0.9291, 0.558, 0.9954], ["Se", 0.9291, 0.5571, 0.1262], ["Mo", 0.0954, 0.0583, 0.0611], ["Se", 0.7616, 0.7267, 0.9974], ["Se", 0.7627, 0.724, 0.1267], ["Mo", 0.263, 0.3919, 0.0607], ["Se", 0.9275, 0.057, 0.9961], ["Se", 0.9307, 0.0595, 0.1274], ["Mo", 0.4294, 0.7248, 0.0608], ["Se", 0.0955, 0.3901, 0.9953], ["Se", 0.0962, 0.3916, 0.1261], ["Mo", 0.4288, 0.2246, 0.0607], ["Se", 0.0948, 0.8917, 0.9952], ["Se", 0.0964, 0.8906, 0.1254], ["Mo", 0.5949, 0.5572, 0.0615], ["Se", 0.2625, 0.2247, 0.9955], ["Se", 0.2629, 0.2257, 0.126], ["Mo", 0.7627, 0.8932, 0.0625], ["Se", 0.4299, 0.5584, 0.9955], ["Se", 0.4288, 0.5582, 0.1266], ["Mo", 0.5959, 0.059, 0.0607], ["Se", 0.2626, 0.7241, 0.9952], ["Se", 0.2618, 0.7244, 0.1257], ["Mo", 0.7623, 0.3912, 0.0606], ["Se", 0.4292, 0.0585, 0.9952], ["Se", 0.4282, 0.0572, 0.1263], ["Mo", 0.9293, 0.7241, 0.061], ["Se", 0.5952, 0.3918, 0.9952], ["Se", 0.5951, 0.3894, 0.1258], ["Mo", 0.929, 0.2243, 0.0611], ["Se", 0.5974, 0.8922, 0.9958], ["Se", 0.5942, 0.8929, 0.1262], ["Nb", 0.4408, 0.2514, 0.5482], ["Nb", 0.0974, 0.0507, 0.3883], ["Nb", 0.903, 0.4427, 0.4111], ["O", 0.6716, 0.64, 0.5811], ["O", 0.7541, 0.9635, 0.7087], ["O", 0.6288, 0.3227, 0.2648], ["O", 0.3931, 0.5644, 0.6023], ["O", 0.7983, 0.6905, 0.7889], ["O", 0.1694, 0.4072, 0.634], ["O", 0.1662, 0.3503, 0.5193], ["O", 0.8378, 0.3352, 0.671], ["O", 0.2968, 0.3751, 0.7194], ["O", 0.246, 0.6094, 0.5386], ["O", 0.9817, 0.1263, 0.7895], ["O", 0.7976, 0.3792, 0.4829], ["Nb", 0.7965, 0.8255, 0.3813], ["Nb", 0.6162, 0.2277, 0.3235], ["O", 0.9075, 0.1507, 0.5021], ["O", 0.0313, 0.8457, 0.6089], ["O", 0.8921, 0.2493, 0.4096], ["O", 0.387, 0.9397, 0.3725], ["O", 0.9154, 0.295, 0.8457], ["O", 0.809, 0.7363, 0.6855], ["O", 0.6139, 0.078, 0.4316], ["O", 0.0926, 0.1349, 0.8935], ["Si", 0.5822, 0.4089, 0.7215], ["Nb", 0.2553, 0.7896, 0.5199], ["Nb", 0.7401, 0.7021, 0.2514], ["O", 0.5614, 0.8268, 0.6293], ["O", 0.1939, 0.8445, 0.2826], ["O", 0.9291, 0.7831, 0.2427], ["O", 0.521, 0.2481, 0.7118], ["O", 0.7515, 0.7095, 0.439], ["Nb", 0.3495, 0.8565, 0.306], ["Nb", 0.0566, 0.0296, 0.8411], ["O", 0.0683, 0.0782, 0.6659], ["O", 0.6612, 0.8734, 0.3795], ["O", 0.3154, 0.5152, 0.4378], ["Nb", 0.6194, 0.7748, 0.5715], ["O", 0.2448, 0.0433, 0.4293], ["Nb", 0.3342, 0.3578, 0.8014], ["Nb", 0.4158, 0.064, 0.4307], ["O", 0.7433, 0.473, 0.7272], ["O", 0.8956, 0.1457, 0.6117], ["O", 0.4786, 0.2134, 0.4827], ["O", 0.0544, 0.5191, 0.3627], ["O", 0.351, 0.6976, 0.6822], ["O", 0.5374, 0.4696, 0.6716], ["O", 0.0816, 0.0884, 0.5618], ["O", 0.7631, 0.3709, 0.3614], ["O", 0.2396, 0.1779, 0.8018], ["O", 0.9876, 0.4607, 0.7584], ["Nb", 0.452, 0.0717, 0.6863], ["O", 0.3179, 0.6915, 0.3388], ["O", 0.4359, 0.8241, 0.2459], ["O", 0.2011, 0.0784, 0.3302], ["O", 0.5425, 0.7274, 0.7543], ["O", 0.9196, 0.6036, 0.4299], ["O", 0.4639, 0.0587, 0.2816], ["Nb", 0.919, 0.5169, 0.7051], ["Nb", 0.8958, 0.0255, 0.5568], ["Nb", 0.0469, 0.2803, 0.4631], ["O", 0.6188, 0.6828, 0.857], ["O", 0.0727, 0.5509, 0.6546], ["Nb", 0.9405, 0.0597, 0.7167], ["O", 0.4923, 0.9582, 0.7302], ["Nb", 0.8408, 0.7081, 0.6151], ["O", 0.983, 0.2459, 0.711], ["Nb", 0.7416, 0.0691, 0.3937], ["O", 0.1452, 0.9263, 0.8491], ["Nb", 0.8032, 0.4307, 0.5508], ["O", 0.2429, 0.7203, 0.4433], ["O", 0.269, 0.0066, 0.6702], ["O", 0.3067, 0.07, 0.563], ["O", 0.5284, 0.0827, 0.627], ["Nb", 0.3459, 0.5148, 0.5123], ["O", 0.898, 0.0226, 0.4062], ["O", 0.3942, 0.9454, 0.4918], ["O", 0.7967, 0.6255, 0.8891], ["O", 0.2667, 0.7899, 0.5952], ["O", 0.8484, 0.552, 0.6288], ["O", 0.7051, 0.9276, 0.5299], ["Nb", 0.3536, 0.411, 0.6522], ["O", 0.7342, 0.6957, 0.3265], ["Nb", 0.9198, 0.7492, 0.4758], ["O", 0.6198, 0.3313, 0.5739], ["O", 0.4075, 0.4134, 0.8688], ["O", 0.6422, 0.5312, 0.2338], ["O", 0.7053, 0.1196, 0.3281], ["O", 0.9338, 0.3886, 0.5718], ["O", 0.1317, 0.0539, 0.2252], ["Nb", 0.0149, 0.3206, 0.7922], ["Nb", 0.222, 0.5913, 0.3994], ["Nb", 0.9728, 0.3212, 0.6369], ["O", 0.4923, 0.2045, 0.3748], ["O", 0.6643, 0.8108, 0.24], ["Nb", 0.1643, 0.0282, 0.6153], ["O", 0.1974, 0.4094, 0.8111], ["O", 0.879, 0.8829, 0.8591], ["O", 0.3247, 0.2554, 0.6178], ["O", 0.9933, 0.7027, 0.7267], ["Si", 0.8961, 0.7638, 0.7402], ["O", 0.8554, 0.6132, 0.5336], ["O", 0.4195, 0.3993, 0.5261], ["O", 0.1039, 0.7953, 0.5054], ["Nb", 0.2497, 0.6236, 0.6244], ["Nb", 0.0834, 0.9372, 0.2742], ["Nb", 0.5529, 0.8402, 0.7069], ["O", 0.8116, 0.8798, 0.6067], ["O", 0.5149, 0.4264, 0.7739], ["O", 0.9084, 0.8764, 0.5148], ["O", 0.5019, 0.6852, 0.5119], ["O", 0.9767, 0.9245, 0.752], ["O", 0.0645, 0.4556, 0.4538], ["O", 0.9558, 0.9408, 0.3276], ["Si", 0.7761, 0.724, 0.8491], ["O", 0.142, 0.2238, 0.4174], ["O", 0.9958, 0.8633, 0.4131], ["H", 0.4515, 0.0812, 0.246], ["H", 0.5738, 0.7998, 0.2379], ["H", 0.6322, 0.4098, 0.2497], ["H", 0.4437, 0.8748, 0.2143], ["H", 0.5812, 0.7027, 0.8263], ["H", 0.4882, 0.5008, 0.8751], ["H", 0.877, 0.6192, 0.8867], ["H", 0.2227, 0.9497, 0.8708]]}, "definitions": "The barrier for holes is the channel's valence edge less the insulator's, and that for electrons is the insulator's conduction edge less the channel's. By our own rule, the glass's valence edge passes over one filled level for every 20 anions, which in oxides usually puts it 0.2 to 0.7 eV under the highest, and with nitrogen can put it further. Its conduction edge passes over up to as many empty levels that are spread over fewer than ten atoms.", "run_times": ["r²SCAN and HSE06 on the channel in our DFT code, 2 runs (3 to 12 atoms): 10 to 58 s each on 16 vCPUs (AMD EPYC).", "melt, quench and vibrations of the glass with PET-MAD, 6 runs (100 atoms): 766 to 1,734 s each on 4 vCPUs (AMD EPYC, Intel Xeon).", "r²SCAN relaxation of the glass in our DFT code, 6 runs (100 atoms): 225 to 1,044 s each on 16 vCPUs (AMD EPYC, Intel Xeon).", "levels of the glass in our DFT code, once with HSE06 and twice with dielectric-dependent PBE0, 6 runs (100 atoms): 267 to 774 s each on 16 vCPUs (AMD EPYC, Intel Xeon).", "melt and quench of the film with PET-MAD, 16 runs (126 atoms): 2,004 to 3,536 s each on 4 vCPUs (AMD EPYC).", "relaxation of the sheet on the film with PET-MAD and D3, 16 runs (162 atoms): 391 to 1,200 s each on 4 vCPUs (AMD EPYC).", "r²SCAN+rVV10 relaxation of the stack in our DFT code, 16 runs (162 atoms): 89 to 270 s each on 16 vCPUs (AMD EPYC, Intel Xeon)."]}